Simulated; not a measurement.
{"formula": "Nb1.286Hf3.714Te4", "space_group": "I4/m", "property": "random alloy", "of": {"alloy": "(Nb1-xHfx)5Te4", "x": 0.743}, "method": {"name": "r²SCAN on a special quasirandom cell of 63 atoms, at 0 K and without the entropy of mixing", "program": "The DFT code, and icet 4.0 for the arrangement", "known_error": "We have no test on such alloys, and in our tests on eight alloys of two metals, the mixing energy missed the measured or fitted one by 17 meV per atom on average, and by 48 in Cu–Au."}, "notes": ["Nb is spread evenly over 2 kinds of site, though real atoms may prefer one.", "The formation energy is relative to hcp Hf, bcc Nb and trigonal Te."], "structure": {"cell": {"a": 10.599, "c": 3.782}, "sites": [[{"Nb": 0.257, "Hf": 0.743}, "2a", 0, 0, 0], [{"Nb": 0.257, "Hf": 0.743}, "8h", 0.3112, 0.3695, 0], ["Te", "8h", 0.0531, 0.284, 0]], "relaxed_in": "r²SCAN", "starting_structure": "one between the relaxed Nb5Te4 and Hf5Te4, both begun in the structure of Nb5Te4, which is a measured one from the Crystallography Open Database"}, "values": {"mixing_energy_meV_per_atom": -20.4, "interaction_parameter_eV_per_shared_site": -0.192, "formation_energy_eV_per_atom": -0.67, "density_g_per_cm3": 10.11, "volume_Å3_per_atom": 23.6, "volume_above_vegards_law_percent": -0.3}, "ground_state": {"method": "r²SCAN", "program": "dft", "energy_above_hull_meV_per_atom": 65}, "notes_on_the_results": {"notes": ["Among measured and predicted phases the hull is of Hf2NbTe2 (I4/mmm), HfTe2 (P-3m1) and Hf3Te2 (I4/mmm), and lies 85 meV per atom below the end members in this structure, from which the mixing energy is taken.", "The mixing energy takes the end members on the cell's own k-points, and would be −20.4 meV per atom with them on their usual meshes. In our tests on small cells of metals, the k-points left errors of up to 4 meV per atom in the mixing energy.", "Neither end member was found to have moments, and the cell was calculated without spin. Another cell, which was started with parallel spins on Nb, gave a mixing energy of −20.4 meV per atom, at x = 0.743.", "The structure is the supercell's average, in Nb5Te4's symmetry, and the atoms lie up to 0.10 Å from its sites. A learned potential took the relaxation's first steps, and DFT finished it."]}, "run_times": {"this_property": ["r²SCAN single point, 10 runs: from 6 s (9 atoms, 48 k-points, spin-polarised) to 51 s (18 atoms, 80 k-points, spin-polarised, light settings) on 4 vCPUs, summing to 3.6 min.", "r²SCAN single point, 2 runs (18 atoms, 96 k-points, spin-polarised, light settings): 28 to 30 s each on 16 vCPUs (Intel Xeon).", "r²SCAN relaxation (9 atoms, 180 k-points, 7 steps): 46 s on 4 vCPUs (Intel Xeon Platinum 8259CL).", "r²SCAN single point with band energies (9 atoms, 324 k-points, bands at 166 k-points): 30 s on 4 vCPUs (Intel Xeon Platinum 8488C).", "r²SCAN single point with density of states (9 atoms, 135 k-points, 1,080-point k-mesh for the density of states): 10 s on 16 vCPUs (AMD EPYC).", "r²SCAN+SOC single point with density of states (9 atoms, 135 k-points, 1,080-point k-mesh for the density of states): 22 s on 16 vCPUs (Intel Xeon).", "The learned potential PET-MAD, first guess at the structure, which DFT may not use (9 atoms): 13 s on 4 vCPUs (Intel Xeon).", "r²SCAN single point, 9 runs (9 atoms): from 11 s (160 k-points, light settings) to 83 s (448 k-points) on 4 vCPUs (AMD EPYC), summing to 4.3 min.", "r²SCAN single point, 8 runs: from 12 s (9 atoms, 648 k-points) to 4.5 min (63 atoms, 64 k-points) on 16 vCPUs (AMD EPYC), summing to 11 min.", "r²SCAN relaxation, 2 runs: 9 s (9 atoms, 180 k-points, 4 steps) and 6.6 min (63 atoms, 36 k-points, 5 steps) on 16 vCPUs (AMD EPYC).", "r²SCAN relaxation, 2 runs (63 atoms, 36 k-points, spin-polarised, 5 steps): 7.6 to 9.4 min each on 32 vCPUs (AMD EPYC).", "r²SCAN single point with band energies (9 atoms, 320 k-points, bands at 166 k-points): 15 s on 16 vCPUs (AMD EPYC).", "The learned potential PET-OMat, relaxations of the shaken end members, with the choice of their supercell (63 atoms): 19 s on 4 vCPUs (Intel Xeon).", "icet and the learned potential PET-OMat, search for a special quasirandom structure, and its relaxation to start DFT from (63 atoms): 26 s on 4 vCPUs (Intel Xeon).", "Together these used 15 vCPU-hours.", "Of these, the runs added for a random alloy's supercell (methods run: r²SCAN, a learned potential) used 15 vCPU-hours.", "A calculation may also rest on runs that weren't added for it.", "Its runs, timed or not, include those on its pure end members."]}}